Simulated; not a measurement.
{"formula": "BaZn2As2", "space_group": "Pnma", "property": "point defect", "of": {"defect": "Li on Zn's site", "site": ["Zn", "4c", 0.099, 0.25, 0.0505]}, "method": {"name": "HSE06 supercell at one k-point, with the atoms held where r²SCAN left them after a search in PBEsol, and corrected for its size", "program": "VASP 6.6.1, with our DFT code for the band gap and the permittivities, and pydefect 0.10.1 for the correction", "known_error": "Only two deep acceptors' levels were checked, which were 0.06 and 0.13 eV deeper than measured."}, "notes": ["Only the nearest neighbours are listed, so longer bonds may be left out.", "A shallow level's depth isn't the hybrid's own, since the model takes its mass and permittivity from the study in r²SCAN."], "caution": "Some of these results are doubtful; see the notes after them.", "structure": {"cell": {"a": 10.032, "b": 4.246, "c": 10.874}, "sites": [["Ba", "4c", 0.247, 0.25, 0.3262], ["Zn", "4c", 0.048, 0.25, 0.6172], ["Zn", "4c", 0.099, 0.25, 0.0505], ["As", "4c", 0.3504, 0.25, 0.0399], ["As", "4c", 0.4788, 0.25, 0.6595]], "relaxed_in": "r²SCAN", "starting_structure": "a measured one from the Crystallography Open Database"}, "values": {"host_band_gap_eV": 0.78, "stable_charges": [0, -1], "transition_levels": [{"charges": "0/-1", "above_valence_band_eV": 0.0, "below_conduction_band_eV": 0.78, "kind": "shallow acceptor"}]}, "ground_state": {"method": "r²SCAN", "program": "our DFT code", "energy_above_hull_meV_per_atom": 0, "magnetic_order": "none"}, "notes_on_the_results": {"notes": ["Charges from +1 to −1 were calculated, in a supercell of 60 atoms whose images lie 10.0 Å apart. There, at one mean-value k-point, away from Γ, VASP relaxed nine defect structures with PBEsol, and then, with r²SCAN, the best at each charge that the defect held. A relaxation stops, often at its first step in the second functional, once it is predicted to gain under 4 meV more in the first or 8 meV in the second, and that gain is counted. One that runs out of steps may have up to 50 meV left. The size correction (after Kumagai and Oba) uses a static permittivity of 19 to 24 by axis, from our DFT code's perturbation theory with r²SCAN. That functional gives this crystal a direct gap of only 0.54 eV, so the permittivity is a rough one, from a coarse k-mesh that avoids the points of high symmetry. Of two sites it is on the one that is lowest at a charge of −1, by 0.12 eV in PBEsol. Its other charges were started only there, and on another site its levels may differ.", "VASP then ran HSE06 on two of the defect's structures and on the perfect cell, with the atoms held. Those are the states that were stable in r²SCAN or might become so, and the hybrid hasn't tested any other charge. The valence-band top is the perfect cell's highest level, moved by r²SCAN's step from its k-point to the true top, and the gap of 0.8 eV is HSE06's by our DFT code.", "As the Fermi level rises through the gap, the defect's charge goes from 0 to −1. (0/−1) is shallow: no deeper state of its hole was found, and a hydrogen-like model with a calculated band mass of 0.32 free-electron masses binds it by under 0.01 eV. No positive state was found to be stable in the gap.", "Counting from the valence-band top, the study from r²SCAN's energies, in the same gap, has (0/−1) shallow, under 0.01 eV from the valence-band top by a hydrogen-like model.", "At a charge of −1, it has 4 As at 2.58 to 2.61 Å and 2 Zn at 2.97 Å, where Zn had 4 As at 2.52 to 2.58 Å and 2 Zn at 3.11 Å.", "In HSE06 some of the charge is in a band at a charge of 0, so that state is left out.", "These further numbers aren't settled. A state at a charge of 0 isn't counted, since some of the charge is in a band. If it is counted, then by HSE06's own states, at 0 and −1, (0/−1) lies 0.08 eV inside the valence band. The energy of so spread a hole depends on the cell. At its one k-point, the perfect crystal's highest filled level lies 0.26 eV below the valence-band top, and the hole gains up to 0.09 eV by exchange with itself.", "The remaining notes are on the crystal's structure and ground state.", "Learned potentials relaxed some other structures of this formula and put them higher, and DFT didn't calculate them, so one may still be lower.", "At its size, the gap in r²SCAN is typically 20 to 40% too narrow, by our tests, and can be under half the real one."]}, "run_times": {"this_property": ["Our DFT code, r²SCAN single point (20 atoms, 24 k-points): 17 s on 4 vCPUs (Intel Xeon 6975P-C).", "Our DFT code, HSE06 single point (20 atoms, 32 k-points): 1.8 min on 32 vCPUs (AMD EPYC).", "Our DFT code, r²SCAN single point with band energies (20 atoms, 63 k-points, bands at 4 k-points): 18 s on 4 vCPUs (AMD EPYC 9R45).", "Our DFT code, r²SCAN DFPT permittivity and Born charges with their ground state (20 atoms, 20 k-points): 46 s on one H100 GPU.", "Our DFT code, r²SCAN DFPT Γ-point phonons with their ground state (20 atoms, 20 k-points): 24 min on 16 vCPUs (AMD EPYC).", "pydefect, finite-size charge corrections, 9 runs: 3 s each on 4 vCPUs (AMD EPYC), summing to 27 s.", "Its runs, timed or not, include those on the perfect crystal, and the semilocal search for the defect's structures."]}}